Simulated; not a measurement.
{"formula": "CaAl4S7", "space_group": "Pmn2_1", "property": "point defect", "of": {"defect": "Tb on Ca's site"}, "method": {"name": "HSE06 supercell at one k-point, with the atoms held where r²SCAN left them after a search in PBEsol, and corrected for its size, with the 4f electrons of Tb held in the core, as many as Tb³⁺ has", "program": "VASP 6.6.1, with our DFT code for the band gap and the permittivities, and pydefect 0.10.1 for the correction", "known_error": "This sort of defect wasn't checked systematically, but donors' levels deeper than 0.1 eV were 0.3 eV from measured ones on average, and anion vacancies' 0.5 eV; any level at which the 4f shell of Tb gains or loses an electron is missing, and so is any charge that needs one."}, "notes": ["Charges from +1 to −1 were calculated, in a supercell of 96 atoms whose images lie 12.5 Å apart. There, at one mean-value k-point, away from Γ, VASP relaxed twelve defect structures with PBEsol, and then, with r²SCAN, the best at each charge that the defect held. A relaxation stops, often at its first step in the second functional, once it is predicted to gain under 4 meV more in the first or 8 meV in the second, and that gain is counted. One that runs out of steps may have up to 50 meV left. The size correction (after Kumagai and Oba) uses a static permittivity of 6.9 to 8.2 by axis.", "The 4f electrons of Tb are held in the core, so any band edge, level or trapping that they would bring is left out.", "Only the nearest neighbours are listed, so longer bonds may be left out.", "The remaining notes are on the crystal's structure and ground state.", "The gap in r²SCAN is typically 20 to 30% too narrow, by our tests."], "caution": "Some of these results are doubtful; see the notes after them.", "structure": {"cell": {"a": 15.119, "b": 6.263, "c": 6.065}, "sites": [["Ca", "2a", 0, 0.0793, 0], ["Al", "4b", 0.1203, 0.6522, 0.2228], ["Al", "4b", 0.2493, 0.8352, 0.7341], ["S", "2a", 0, 0.812, 0.3603], ["S", "4b", 0.1184, 0.7286, 0.8612], ["S", "4b", 0.1191, 0.3064, 0.3114], ["S", "4b", 0.2448, 0.8176, 0.3543]], "relaxed_in": "r²SCAN", "starting_structure": "a guess, made by putting other elements into another crystal's structure, and relaxing or resizing it with learned potentials"}, "values": {"host_band_gap_eV": 4.52, "stable_charges": [1, 0, -1], "transition_levels": [{"charges": "+1/0", "above_valence_band_eV": 3.48, "below_conduction_band_eV": 1.04}, {"charges": "0/-1", "above_valence_band_eV": 3.95, "below_conduction_band_eV": 0.57}]}, "ground_state": {"method": "r²SCAN", "program": "our DFT code", "energy_above_hull_meV_per_atom": 53, "magnetic_order": "none"}, "notes_on_the_results": {"notes": ["VASP then ran HSE06 on three of the defect's structures and on the perfect cell, with the atoms held. Those are the states that were stable in r²SCAN or might become so, and the hybrid hasn't tested any other charge. The valence-band top is the perfect cell's highest level, moved by r²SCAN's step from its k-point to the true top, and the gap of 4.5 eV is HSE06's by our DFT code.", "As the Fermi level rises through the gap, the defect's charge goes from +1 to 0, then −1. (+1/0) lies 3.48 eV above the valence-band top and 1.04 eV below the conduction-band bottom. (0/−1) lies 3.95 eV above the valence-band top and 0.57 eV below the conduction-band bottom.", "Counting from the valence-band top, the study from r²SCAN's energies, in the same gap, has (+1/0) at 3.55 eV; (0/−1) at 3.94 eV.", "At a charge of +1, it has 5 S at 2.66 to 2.86 Å, where Ca had 5 S at 2.75 to 2.97 Å. At a charge of 0, with one unpaired electron and 82% of the atoms' spin on one Tb, it has 5 S at 2.67 to 2.91 Å, where Ca had 5 S at 2.75 to 2.97 Å. At a charge of −1, it has 3 S at 2.62 to 2.89 Å and 2 Al at 2.95 to 3.10 Å, where Ca had 5 S at 2.75 to 2.97 Å (of which 2 S are now 3.19 to 3.24 Å away), and lies 0.7 Å off the site.", "HSE06 often makes so wide a gap too narrow, by a few tenths of an eV or, in the widest, by over 2 eV, so levels may lie further from one edge or both than is given, and one just inside the true gap may be missed."]}, "run_times": {"this_property": ["Our DFT code, r²SCAN single point (24 atoms, 18 k-points): 22 s on 4 vCPUs (AMD EPYC).", "Our DFT code, HSE06 single point with band energies (24 atoms, 12 k-points, bands at 5 k-points): 2.7 min on 16 vCPUs (AMD EPYC).", "Our DFT code, r²SCAN single point with band energies (24 atoms, 36 k-points, bands at 4 k-points): 35 s on 4 vCPUs (AMD EPYC).", "Our DFT code, r²SCAN DFPT Γ-point phonons, permittivity and Born charges with their ground state (24 atoms, 18 k-points, further k-points of its own for the field's response): 76 s on 16 vCPUs (AMD EPYC).", "pydefect, finite-size charge corrections, 14 runs: 2 to 4 s each on 4 vCPUs (AMD EPYC), summing to 31 s.", "Its runs, timed or not, include those on the perfect crystal, and the semilocal search for the defect's structures."]}}